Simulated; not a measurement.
{"formula": "SrRhH5", "space_group": "Pbcm", "property": "band gap", "method": {"name": "HSE06, without phonons or spin–orbit coupling, but for the values that name the coupling", "program": "dft", "known_error": "In our tests on 13 compounds of Ru, Rh or Os without moments, to which it gave under 2.3 eV, HSE06's gap was always wider than the measured one, by 0.35 eV on average."}, "notes": ["If this gap lies between the filled and the empty d levels of Rh, excitations within that shell can absorb light far below it.", "HSE06's band edges were sought on its k-mesh, at points where the ground state's bands lie at or near their edges, and where its own levels pointed to a narrower gap. So a place that symmetry doesn't fix is usually taken from those bands, and is only rough.", "Coordinates of k are in the reciprocal axes of the conventional cell."], "structure": {"cell": {"a": 4.969, "b": 12.065, "c": 4.709}, "sites": [["Sr", "4d", 0.2351, 0.1164, 0.25], ["Rh", "4d", 0.2504, 0.8406, 0.25], ["H", "4c", 0.8901, 0.25, 0], ["H", "4d", 0.0471, 0.3996, 0.25], ["H", "4d", 0.4313, 0.3036, 0.25], ["H", "8e", 0.3219, 0.5716, 0.5085]], "relaxed_in": "r²SCAN", "starting_structure": "a guess, made by putting other elements into another crystal's structure, and relaxing or resizing it with learned potentials"}, "values": {"band_gap_eV": 2.54, "gap_type": "indirect", "valence_top_at": "Γ", "conduction_bottom_at": "near k = (0.14, 0, 0.43)", "least_direct_gap_eV": 2.9, "least_direct_gap_at": "near k = (0, 0, 0.19)", "band_gap_with_spin_orbit_eV": 2.53}, "ground_state": {"method": "r²SCAN", "program": "dft", "energy_above_hull_meV_per_atom": 0, "band_gap_eV": 1.9, "magnetic_order": "none"}, "notes_on_the_results": {"notes": ["The gap with spin–orbit coupling is HSE06's, less the 0.01 eV that the coupling takes from the gap in r²SCAN on this structure."]}, "run_times": {"this_property": ["HSE06 single point with band energies (28 atoms, 36 k-points, bands at 5 k-points): 14 s on 16 vCPUs (AMD EPYC).", "r²SCAN+SOC single point with band energies (28 atoms, 32 k-points, with a search for the band edges over many further k-points): 10 s on 16 vCPUs (AMD EPYC).", "Together these used 6.4 vCPU-minutes.", "Of these, the runs added for a study of the band edges with spin–orbit coupling (methods run: r²SCAN+SOC) used 2.7 vCPU-minutes.", "A calculation may also rest on runs that weren't added for it."]}}